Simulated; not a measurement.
{"formula": "Cs3AlTe3", "space_group": "P2_1/c", "property": "phonon spectrum", "method": {"name": "harmonic phonons by finite displacements in r²SCAN+rVV10", "program": "The DFT code for the forces and phonopy 4.13 for the interpolation, with our own scripts for the force constants and sums", "known_error": "In our tests of r²SCAN on insulators without moments, the highest optical frequency at Γ, without any longitudinal shift, was typically 1.3% from the measured one (91 crystals) and the entropy at 298 K 1.2% (62), with nine in ten within about 6 and 4%, but one soft polar mode was 30% too low."}, "notes": ["The force constants are from frozen waves at 8 distinct wavevectors, on a superlattice that is at least 18 Å across.", "The LO–TO splitting is from Born charges and ε∞ found by perturbation theory with r²SCAN.", "The sums over the modes are given whether or not the crystal survives to each temperature, and leave out anharmonicity and thermal expansion.", "An instability between the calculated wavevectors could be missed, as could a weak one to a uniform strain.", "The Debye temperature is that of a Debye spectrum with the same mean frequency, and can lie far from the usual one, which rests on the sound waves.", "The dispersion's lines are in the reciprocal axes of the conventional cell, and run from Γ up to the wave that doubles the primitive cell. A point with * is interpolated, which is least sure for the lowest branches, and can make a real mode imaginary. At ζ = 0 the longitudinal modes have their shift for that direction.", "Wavevectors q are in the reciprocal axes of the conventional cell.", "The values leave out spin–orbit coupling.", "The remaining notes are on the crystal's structure and ground state.", "The gap in r²SCAN+rVV10 is typically 20 to 30% too narrow, by our tests.", "With spin–orbit coupling a gap in r²SCAN+rVV10 is usually too narrow, so it needn't be nearer the real one than the gap without."], "caution": "The crystal's structure or ground state is in some doubt; see the notes after the results.", "values": {"has_imaginary_modes": false, "highest_frequency_cm-1": 329, "optical_frequencies_at_gamma_cm-1": [15, 23, 25, 27, 28, 30, 31, 32, 33, 34, 37, 38, 38, 40, 40, 40, 42, 42, 44, 45, 47, 47, 48, 48, 50, 51, 51, 54, 55, 55, 56, 56, 58, 59, 59, 59, 61, 62, 62, 64, 65, 69, 70, 74, 74, 74, 75, 75, 76, 77, 78, 79, 80, 84, 84, 92, 93, 93, 95, 98, 99, 99, 99, 102, 103, 136, 136, 140, 140, 233, 233, 279, 283, 304, 311, 311, 312, 314, 314, 322, 328], "frequencies_at_zone_boundary_cm-1": {"q = (0, 1/2, 0)": [10, 10, 15, 15, 23, 23, 26, 26, 32, 32, 33, 33, 35, 35, 38, 38, 40, 40, 41, 41, 42, 42, 46, 46, 48, 48, 49, 49, 51, 51, 54, 54, 55, 55, 57, 57, 58, 58, 62, 62, 62, 62, 65, 65, 72, 72, 74, 74, 75, 75, 77, 77, 78, 78, 81, 81, 85, 85, 92, 92, 94, 94, 98, 98, 100, 100, 103, 103, 136, 136, 140, 140, 233, 233, 281, 281, 310, 310, 312, 312, 314, 314, 325, 325], "q = (1/2, 0, 0)": [13, 17, 20, 23, 24, 26, 27, 27, 27, 28, 30, 32, 33, 37, 38, 39, 40, 40, 41, 41, 43, 43, 44, 45, 48, 50, 50, 51, 52, 52, 56, 57, 57, 58, 59, 59, 60, 61, 61, 62, 62, 63, 64, 66, 67, 69, 70, 71, 73, 73, 74, 76, 79, 79, 82, 82, 82, 84, 91, 92, 92, 96, 98, 99, 99, 100, 103, 103, 136, 136, 140, 141, 233, 233, 282, 283, 304, 306, 313, 314, 318, 321, 327, 329], "q = (1/2, 0, 1/2)": [17, 17, 22, 22, 28, 28, 29, 29, 32, 32, 32, 32, 33, 33, 36, 36, 39, 39, 41, 41, 43, 43, 44, 44, 46, 46, 48, 48, 52, 52, 54, 54, 54, 54, 58, 58, 59, 59, 62, 62, 62, 62, 66, 66, 68, 68, 72, 72, 75, 75, 77, 77, 78, 78, 80, 80, 84, 84, 93, 93, 94, 94, 99, 99, 100, 100, 103, 103, 136, 136, 140, 140, 233, 233, 280, 280, 308, 308, 314, 314, 319, 319, 328, 328], "q = (0, 0, 1/2)": [17, 17, 22, 22, 26, 26, 27, 27, 30, 30, 33, 33, 34, 34, 36, 36, 37, 37, 42, 42, 44, 44, 45, 45, 47, 47, 49, 49, 50, 50, 52, 52, 57, 57, 58, 58, 60, 60, 63, 63, 64, 64, 66, 66, 68, 68, 71, 71, 72, 72, 75, 75, 78, 78, 82, 82, 83, 83, 92, 92, 95, 95, 99, 99, 101, 101, 104, 104, 136, 136, 140, 140, 233, 233, 290, 290, 306, 306, 312, 312, 315, 315, 326, 326], "q = (1/2, 1/2, 0)": [18, 18, 22, 22, 25, 25, 27, 27, 28, 28, 31, 31, 34, 34, 37, 37, 39, 39, 42, 42, 44, 44, 44, 44, 49, 49, 50, 50, 53, 53, 55, 55, 56, 56, 58, 58, 60, 60, 62, 62, 64, 64, 67, 67, 68, 68, 70, 70, 73, 73, 75, 75, 78, 78, 82, 82, 83, 83, 91, 91, 94, 94, 99, 99, 100, 100, 103, 103, 136, 136, 140, 140, 233, 233, 282, 282, 305, 305, 314, 314, 320, 320, 328, 328], "q = (1/2, 1/2, 1/2)": [20, 20, 21, 21, 25, 25, 29, 29, 31, 31, 34, 34, 36, 36, 36, 36, 39, 39, 40, 40, 42, 42, 45, 45, 47, 47, 48, 48, 51, 51, 55, 55, 55, 55, 58, 58, 60, 60, 61, 61, 64, 64, 64, 64, 66, 66, 74, 74, 75, 75, 78, 78, 78, 78, 80, 80, 84, 84, 93, 93, 94, 94, 99, 99, 100, 100, 103, 103, 136, 136, 140, 140, 233, 233, 280, 280, 308, 308, 313, 313, 322, 322, 326, 326], "q = (0, 1/2, 1/2)": [22, 22, 22, 22, 26, 26, 26, 26, 29, 29, 31, 31, 34, 34, 36, 36, 38, 38, 43, 43, 43, 43, 45, 45, 46, 46, 48, 48, 51, 51, 54, 54, 56, 56, 59, 59, 60, 60, 61, 61, 64, 64, 67, 67, 68, 68, 70, 70, 73, 73, 76, 76, 77, 77, 82, 82, 83, 83, 92, 92, 96, 96, 99, 99, 100, 100, 104, 104, 136, 136, 140, 140, 233, 233, 287, 287, 308, 308, 312, 312, 315, 315, 326, 326]}, "dispersion_cm-1": {"(ζ, 0, 0)": {"ζ = 0": [0, 0, 0, 15, 23, 25, 27, 28, 29, 31, 32, 33, 34, 37, 38, 38, 40, 40, 41, 42, 43, 44, 45, 47, 47, 48, 48, 50, 51, 51, 54, 55, 56, 56, 56, 58, 59, 59, 60, 61, 62, 62, 64, 65, 70, 70, 74, 74, 75, 75, 76, 76, 77, 79, 80, 84, 84, 85, 92, 93, 95, 95, 98, 99, 99, 100, 102, 103, 136, 136, 140, 140, 233, 233, 282, 283, 304, 311, 311, 312, 313, 322, 323, 328], "ζ = 1/4*": [10, 10, 22, 24, 26, 26, 28, 30, 30, 31, 32, 33, 34, 35, 36, 36, 38, 39, 39, 41, 41, 44, 45, 45, 46, 47, 48, 49, 49, 51, 53, 55, 56, 57, 58, 59, 60, 60, 61, 62, 62, 63, 65, 66, 69, 70, 72, 73, 74, 75, 77, 77, 78, 79, 79, 81, 84, 85, 92, 92, 93, 95, 98, 99, 99, 100, 103, 103, 136, 136, 140, 141, 233, 233, 283, 283, 305, 307, 312, 314, 316, 321, 325, 328], "ζ = 1/2": [13, 17, 20, 23, 24, 26, 27, 27, 27, 28, 30, 32, 33, 37, 38, 39, 40, 40, 41, 41, 43, 43, 44, 45, 48, 50, 50, 51, 52, 52, 56, 57, 57, 58, 59, 59, 60, 61, 61, 62, 62, 63, 64, 66, 67, 69, 70, 71, 73, 73, 74, 76, 79, 79, 82, 82, 82, 84, 91, 92, 92, 96, 98, 99, 99, 100, 103, 103, 136, 136, 140, 141, 233, 233, 282, 283, 304, 306, 313, 314, 318, 321, 327, 329]}, "(0, ζ, 0)": {"ζ = 0": [0, 0, 0, 15, 25, 26, 27, 28, 29, 31, 32, 33, 35, 37, 38, 38, 40, 40, 40, 42, 43, 44, 45, 47, 47, 48, 48, 50, 51, 51, 54, 55, 55, 56, 56, 58, 59, 59, 59, 61, 62, 62, 65, 65, 69, 73, 74, 74, 75, 75, 76, 77, 78, 79, 79, 84, 84, 85, 92, 93, 93, 95, 98, 99, 99, 99, 102, 103, 136, 136, 140, 140, 233, 233, 279, 284, 310, 311, 312, 313, 314, 315, 322, 328], "ζ = 1/4*": [5, 8, 12, 14, 22, 26, 26, 28, 31, 32, 32, 34, 35, 36, 38, 39, 39, 40, 41, 42, 42, 43, 46, 46, 47, 48, 49, 50, 50, 52, 54, 55, 56, 56, 57, 57, 58, 58, 61, 62, 62, 62, 65, 65, 71, 72, 74, 74, 75, 75, 76, 77, 78, 79, 80, 83, 84, 85, 92, 93, 93, 95, 98, 99, 99, 99, 103, 103, 136, 136, 140, 140, 233, 233, 280, 283, 310, 311, 311, 313, 314, 314, 323, 327], "ζ = 1/2": [10, 10, 15, 15, 23, 23, 26, 26, 32, 32, 33, 33, 35, 35, 38, 38, 40, 40, 41, 41, 42, 42, 46, 46, 48, 48, 49, 49, 51, 51, 54, 54, 55, 55, 57, 57, 58, 58, 62, 62, 62, 62, 65, 65, 72, 72, 74, 74, 75, 75, 77, 77, 78, 78, 81, 81, 85, 85, 92, 92, 94, 94, 98, 98, 100, 100, 103, 103, 136, 136, 140, 140, 233, 233, 281, 281, 310, 310, 312, 312, 314, 314, 325, 325]}, "(0, 0, ζ)": {"ζ = 0": [0, 0, 0, 15, 23, 25, 27, 28, 29, 31, 32, 33, 33, 37, 38, 38, 40, 40, 40, 42, 43, 44, 45, 47, 47, 48, 48, 50, 51, 51, 54, 55, 56, 56, 57, 58, 59, 59, 59, 61, 62, 63, 64, 65, 70, 70, 74, 74, 75, 75, 75, 76, 77, 78, 80, 84, 84, 86, 92, 93, 93, 95, 98, 99, 99, 102, 103, 103, 136, 136, 140, 140, 233, 233, 283, 293, 304, 311, 311, 313, 314, 317, 322, 328], "ζ = 1/4*": [10, 12, 19, 19, 25, 25, 28, 28, 30, 30, 31, 31, 34, 35, 36, 37, 38, 39, 40, 43, 43, 44, 45, 46, 48, 48, 49, 50, 50, 51, 52, 54, 55, 57, 57, 59, 60, 61, 62, 62, 63, 63, 64, 65, 68, 69, 71, 73, 74, 75, 75, 76, 78, 78, 79, 81, 85, 86, 92, 92, 94, 95, 98, 99, 99, 102, 103, 104, 136, 136, 140, 140, 233, 233, 286, 292, 304, 309, 311, 314, 314, 315, 324, 327], "ζ = 1/2": [17, 17, 22, 22, 26, 26, 27, 27, 30, 30, 33, 33, 34, 34, 36, 36, 37, 37, 42, 42, 44, 44, 45, 45, 47, 47, 49, 49, 50, 50, 52, 52, 57, 57, 58, 58, 60, 60, 63, 63, 64, 64, 66, 66, 68, 68, 71, 71, 72, 72, 75, 75, 78, 78, 82, 82, 83, 83, 92, 92, 95, 95, 99, 99, 101, 101, 104, 104, 136, 136, 140, 140, 233, 233, 290, 290, 306, 306, 312, 312, 315, 315, 326, 326]}}, "density_of_states": {"bin_width_cm-1": 20, "percent_of_modes": [3, 18, 23, 21, 12, 4, 3, 2, 0, 0, 0, 2, 0, 0, 2, 7, 3]}, "mean_frequency_cm-1": 96, "mean_frequency_by_element_cm-1": {"Cs": 51, "Al": 274, "Te": 82}, "debye_temperature_of_the_mean_frequency_K": 184, "widest_gap_cm-1": 92, "branch_groups": [{"branches": 68, "range_cm-1": [0, 104], "kinetic_energy_percent": {"Cs": 53, "Te": 45}}, {"branches": 4, "range_cm-1": [136, 141], "kinetic_energy_percent": {"Te": 98}}, {"branches": 2, "range_cm-1": [233, 233], "kinetic_energy_percent": {"Al": 91}}, {"branches": 2, "range_cm-1": [279, 293], "kinetic_energy_percent": {"Al": 89, "Te": 11}}, {"branches": 8, "range_cm-1": [304, 329], "kinetic_energy_percent": {"Al": 90}}], "zero_point_energy_meV_per_atom": 17.9, "vibrational_free_energy_meV_per_atom": {"50 K": 15, "100 K": 4, "200 K": -33, "298 K": -82, "600 K": -275, "1000 K": -591}, "vibrational_entropy_J_per_K_mol_atoms": {"50 K": 14.4, "100 K": 27.3, "200 K": 42.7, "298 K": 52.2, "600 K": 69.4, "1000 K": 82.1}, "isochoric_heat_capacity_J_per_K_mol_atoms": {"50 K": 16.2, "100 K": 20.7, "200 K": 23.4, "298 K": 24.2, "600 K": 24.7, "1000 K": 24.9}, "isochoric_specific_heat_at_298_K_J_per_g_K": 0.209, "mean_on_site_force_constant_N_per_m": {"Cs": 24, "Al": 128, "Te": 70}, "rms_displacement_along_one_axis_at_298_K_Å": {"Cs": 0.196, "Al": 0.147, "Te": 0.168}, "rms_displacement_along_one_axis_at_0_K_Å": {"Cs": 0.055, "Al": 0.056, "Te": 0.048}, "rms_displacement_by_axis_at_298_K_Å": {"Cs": {"a": 0.196, "b": 0.211, "c": 0.193}, "Al": {"a": 0.149, "b": 0.149, "c": 0.148}, "Te": {"a": 0.171, "b": 0.177, "c": 0.164}}}, "structure": {"cell": {"a": 9.04, "b": 14.28, "c": 11.875, "beta": 125.96}, "sites": [["Cs", "4e", 0.1239, 0.1232, 0.4896], ["Cs", "4e", 0.1445, 0.0825, 0.8861], ["Cs", "4e", 0.3795, 0.6853, 0.5879], ["Al", "4e", 0.4304, 0.0602, 0.3401], ["Te", "4e", 0.1405, 0.1659, 0.1925], ["Te", "4e", 0.3595, 0.6099, 0.8887], ["Te", "4e", 0.3865, 0.5634, 0.2656]], "relaxed_in": "r²SCAN+rVV10", "starting_structure": "a measured one from the Crystallography Open Database"}, "ground_state": {"method": "r²SCAN+rVV10", "program": "dft", "energy_above_hull_meV_per_atom": 0, "magnetic_order": "none"}, "notes_on_the_results": {"notes": ["The optical frequencies at Γ are without the shift of the longitudinal modes, which takes none above the highest.", "The zone's boundary is listed only where a wave doubles the cell. The softest mode there has 49% of its kinetic energy on Cs and 48% on Te.", "The remaining notes are on the crystal's structure and ground state.", "The ground state's band edges weren't searched for again with spin–orbit coupling, so its gap with that may be too wide."]}, "run_times": {"this_property": ["r²SCAN+rVV10 single point, 191 runs: from 18 s (28 atoms, 24 k-points) to 2.7 min (56 atoms, 12 k-points) on 16 vCPUs, summing to 3.2 h.", "r²SCAN DFPT permittivity and Born charges with their ground state (28 atoms, 12 k-points, further k-points of its own for the field's response): 7 s on one H100 GPU.", "phonopy, phonon spectrum and thermal properties from given force constants (28 atoms): 14 s on 4 vCPUs (Intel Xeon).", "phonopy, phonon density of states from given force constants (28 atoms): 2 s on 4 vCPUs (Intel Xeon).", "phonopy, phonon dispersion from given force constants (28 atoms): 2 s on 4 vCPUs (Intel Xeon).", "Together these used 52 vCPU-hours and 7 s of an H100."]}}